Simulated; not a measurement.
{"formula": "Mg2Pt3Al5", "space_group": "Cmc2_1", "property": "optical response and colour of a metal", "method": {"name": "r²SCAN", "program": "dft", "known_error": "In our tests on 21 metals, its reflectance near 633 nm missed the measured one by 4 percentage points in the median, but by 19 to 28 in copper, TiN and AuAl₂, and in an earlier test by 38 in VN."}, "notes": ["The spectrum is that of independent particles, without local fields or spin–orbit coupling. The free electrons' damping isn't calculated, but taken as 0.1 eV. The transitions between bands are smeared by 0.1 eV, and their lifetimes, which would smooth peaks and dips, are left out.", "A reflectance is a flat surface's at normal incidence, and the colour is that of its mirror reflection in daylight. They and ε are means over polarisations. The film is free-standing and has that mean ε, and the sunlight is AM1.5G. The sphere is far smaller than the wavelength, and a value for a range is a mean over photon energy.", "The lowest plasmon is taken as the first energy at which ε₁ rises through zero with an ε₂ under 2, or under 5 if that zero is sharp. The strongest peak of energy loss can lie far higher. Over 8 eV ε₁ often grazes zero, so the plasmon can be many eV wide, and another zero could have counted. Its energy hasn't been tested against measurement."], "structure": {"cell": {"a": 4.16, "b": 24.26, "c": 6.573}, "sites": [["Mg", "4a", 0, 0.0254, 0], ["Mg", "4a", 0, 0.316, 0.1554], ["Pt", "4a", 0, 0.1175, 0.7706], ["Pt", "4a", 0, 0.2764, 0.6855], ["Pt", "4a", 0, 0.4591, 0.7925], ["Al", "4a", 0, 0.0946, 0.3936], ["Al", "4a", 0, 0.2053, 0.9728], ["Al", "4a", 0, 0.2099, 0.3895], ["Al", "4a", 0, 0.3771, 0.5485], ["Al", "4a", 0, 0.4406, 0.1731]], "relaxed_in": "r²SCAN", "starting_structure": "a calculated one from the Alexandria database"}, "values": {"unscreened_plasma_energy_of_free_electrons_eV": 4.21, "least_unscreened_plasma_energy_over_polarisations_eV": 3.42, "polarisation_of_plasmon_and_onset": "along a", "lowest_plasmon_eV": 16.99, "interband_onset_eV": null, "reflectance_percent": {"450 nm": 58, "550 nm": 66, "633 nm": 66, "650 nm": 67}, "permittivity_at_633_nm": {"ε1": -9.6, "ε2": 18}, "interband_ε2": {"0.5 eV": 132, "0.75 eV": 72, "1 eV": 51, "1.25 eV": 35, "1.5 eV": 24, "2 eV": 19, "3 eV": 9.0, "5 eV": 6.3}, "plasmonic_quality_−ε1/ε2_at_633_nm": 0.52, "colour_CIELAB": {"L*": 85, "a*": -1, "b*": 6, "C*": 7}, "sunlight_absorbed_by_an_opaque_piece_percent": 30, "daylight_through_a_10_nm_film_percent": 25, "width_of_hyperbolic_range_eV": 0.0, "absorption_of_a_small_sphere_in_water_um2_per_um3": {"400 to 700 nm": 20, "700 to 1350 nm": 3.7}, "mean_interband_ε2_from_800_to_2500_nm": 56}, "ground_state": {"method": "r²SCAN", "program": "dft", "energy_above_hull_meV_per_atom": 81, "magnetic_order": "none"}, "notes_on_the_results": {"notes": ["The free electrons' plasma energy is 4.21 eV (5.3 along a, 3.4 along b and 3.7 along c). The plasmon is given for light polarised along a, where the crystal conducts best. With the transitions between bands, the lowest plasmon lies at 16.99 eV, where that polarisation's ε₁ rises through zero and ε₂, with the free electrons' part, is 0.71.", "For light polarised along a, the ε₂ of the transitions between bands is already over 1 at 0.3 eV, the lowest energy that is looked at, so no onset is given. A clear window, in which it stays under 1 just above the plasmon, is looked for only where the plasmon lies under 5 eV.", "At 633 nm, by axis, ε is −12 + 12i along a, −2.6 + 23i along b and −14 + 20i along c. Depending on the polarisation, it reflects 70% along a, 58% along b and 70% along c, a contrast of 12 points.", "The absorption of a small sphere of it in water has no strong, clear peak between 0.5 and 5 eV, but rises to 82 μm² per μm³ by 5 eV. The sphere's plasmon needs ε₁ near −3.5 and a small ε₂."]}, "run_times": {"this_property": ["r²SCAN single point with independent-particle optics (20 atoms, 288 k-points, 221 bands, k·p interpolation between the k-points): 86 s on 16 vCPUs (AMD EPYC)."]}}